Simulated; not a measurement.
{"formula": "KSb3O4Cl2", "space_group": "Amm2", "property": "Mössbauer parameters", "of": {"nucleus": "121Sb"}, "method": {"name": "r²SCAN", "program": "dft", "known_error": "In our tests its isomer shifts missed 16 measured ones by 0.5 mm/s on average, and its quadrupole couplings missed 83 measured ones of various elements, three of them Sb's, by 10% in the median."}, "notes": ["The parameters are for atoms at rest. Velocities are for the γ ray of 37.13 keV. The coupling is eQVzz, for the ground level's tabulated quadrupole moment Q of −543 mb (Stone, IAEA, INDC(NDS)-0833, 2021). A site's number counts its element's sites in the structure's order.", "The isomer shift is against InSb, from the density at the nucleus by a straight line that is fitted to the measured shifts of 16 sites. In our tests that line put InSb itself at +0.47 mm/s, and not at zero. How well it ranks similar crystals hasn't been tested.", "Spin–orbit coupling is left out, which can move the gradients at and beside Sb. In our tests it moved some heavy elements' by next to nothing, and Bi's in Bi₂Se₃ by over half.", "The remaining notes are on the crystal's structure and ground state.", "The gap in r²SCAN is typically 20 to 30% too narrow, by our tests."], "structure": {"cell": {"a": 5.388, "b": 5.381, "c": 12.714}, "sites": [["K", "2a", 0, 0, 0], ["Sb", "2a", 0, 0, 0.2733], ["Sb", "2b", 0.5, 0, 0.4358], ["Sb", "2b", 0.5, 0, 0.7694], ["O", "8f", 0.2624, 0.2372, 0.3525], ["Cl", "2a", 0, 0, 0.6306], ["Cl", "2b", 0.5, 0, 0.1146]], "relaxed_in": "r²SCAN", "starting_structure": "a calculated one, made by putting other elements into a structure from the Materials Project or the Crystallography Open Database and relaxing it with the learned potential PET-OMat"}, "values": {"sites": {"Sb1": {"isomer_shift_mm_per_s": -6.52, "quadrupole_coupling_mm_per_s": 8.74, "Vzz_1e21_V_per_m2": -19.9, "asymmetry": 0.31, "Vzz_axis": "along c"}, "Sb2": {"isomer_shift_mm_per_s": -4.45, "quadrupole_coupling_mm_per_s": 13.92, "Vzz_1e21_V_per_m2": -31.7, "asymmetry": 0.01, "Vzz_axis": "along c"}, "Sb3": {"isomer_shift_mm_per_s": -7.5, "quadrupole_coupling_mm_per_s": 7.1, "Vzz_1e21_V_per_m2": -16.2, "asymmetry": 0.36, "Vzz_axis": "along c"}}, "mean_isomer_shift_mm_per_s": -6.16}, "ground_state": {"method": "r²SCAN", "program": "dft", "energy_above_hull_meV_per_atom": 44, "magnetic_order": "none"}, "notes_on_the_results": {"notes": ["By Löwdin's projections, Sb1's valence shell holds 1.77 s and 1.83 p electrons, of which the p orbital along the axis of Vzz holds 0.76 electrons, and the two across it 0.54 each on average; Sb2's valence shell holds 1.70 s and 1.90 p electrons, of which the p orbital along the axis of Vzz holds 0.85 electrons, and the two across it 0.52 each on average; Sb3's valence shell holds 1.81 s and 1.78 p electrons, of which the p orbital along the axis of Vzz holds 0.71 electrons, and the two across it 0.54 each on average. These counts move charge from anions to cations, so they compare only between sites with like neighbours, and to about 0.03 electron. In our tests such counts followed large changes of a gradient, but not always those of about 10%. In a few test crystals an s electron was worth about −19 mm/s of shift, and a p electron +1."]}, "run_times": {"this_property": ["r²SCAN single point with electric field gradients (10 atoms, 200 k-points): 27 s on 4 vCPUs (Intel Xeon).", "r²SCAN single point (10 atoms, 200 k-points): 33 s on 4 vCPUs (Intel Xeon).", "Together these used 4.0 vCPU-minutes."]}}